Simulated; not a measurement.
{"formula": "Th7Ru3", "space_group": "P6_3mc", "property": "orbital make-up of the electronic states", "method": {"name": "r²SCAN, with Löwdin's projections of the states", "program": "our DFT code", "known_error": "In our tests on 61 crystals, our DFT code and VASP agreed within 0.05 eV on a centre and 1 point on a share nine times in ten, but another choice of orbitals often changes a share by 10 to 60% of itself, and typically moves a centre by 0.1 eV, or by 0.3 for an early metal's d and 0.7 for a metal's p."}, "notes": ["Our DFT code projects the states on free atoms' orbitals, made orthogonal by Löwdin's method, and our own script averages over energy, so counts and shares are approximate.", "A shell's centre is the mean energy of the middle 80% of its filled states, over all its element's atoms, and its marks are the means around their 10% and 90% points. Its count includes its share of the bonds, so a formally empty shell has one too.", "Energies are from the Fermi level, and states are counted down to −12 eV, or −17 for Th 6d. A shell may have gaps between its marks, so its centre is a mean and needn't be a level. Weight in a distant band can pull a mark far out, and the centre too.", "Densities of states are of both spins, and are converged to about 5%, except beside narrow peaks and in dips. Those at the Fermi level are averaged over about 0.1 eV, so beside a steep edge they take in its tail.", "The rest of the states lies in shells that aren't named, such as most elements' outer s, or in no orbital, as between the atoms. Most metals' empty p shells aren't projected on, so their neighbours' counts and shares take in part of that weight.", "The d shell of Th is wide enough to take in part of the neighbours' states, so its weight in the filled states and at the Fermi level can be too high.", "The f shell of Th is empty in the free atom, so its count is mixed in from other states, and its weight in the filled states and at the Fermi level depends much on the projection.", "These states are calculated without spin–orbit coupling, which would split Th 5f and Th 6d."], "caution": "The crystal's structure or ground state is in some doubt; see the notes after the results.", "values": {"filled_shells": {"Th 6d": {"electrons_per_atom": 2.8, "centre_eV": -1.95, "lower_mark_eV": -3.5, "upper_mark_eV": -0.3}, "Th 5f": {"electrons_per_atom": 0.5, "centre_eV": -1.58, "lower_mark_eV": -3.0, "upper_mark_eV": -0.2}, "Ru 4d": {"electrons_per_atom": 7.3, "centre_eV": -2.52, "lower_mark_eV": -3.4, "upper_mark_eV": -1.4}}, "states_at_the_fermi_level_per_eV_per_atom": 0.92, "mean_states_per_eV_per_atom_in_ranges_from_the_fermi_level": {"−1.5 to 0 eV": 0.88, "−0.3 to 0 eV": 0.93, "0 to 0.3 eV": 0.96, "0 to 1.5 eV": 1.3}, "shares_at_the_fermi_level_percent": {"Th 6d": 60, "Th 5f": 18, "Ru 4d": 10, "the rest": 12}, "states_at_the_fermi_level_per_eV_per_atom_of_its_element": {"Th 6d": 0.79, "Th 5f": 0.23, "Ru 4d": 0.3}}, "structure": {"cell": {"a": 9.904, "c": 6.376}, "sites": [["Th", "2b", "1/3", "2/3", 0], ["Th", "6c", 0.1253, 0.8747, 0.2179], ["Th", "6c", 0.4595, 0.5405, 0.5134], ["Ru", "6c", 0.1856, 0.8144, 0.7556]], "relaxed_in": "r²SCAN", "starting_structure": "a calculated one from the Materials Project"}, "ground_state": {"method": "r²SCAN", "program": "our DFT code", "energy_above_hull_meV_per_atom": 0, "magnetic_order": "none"}, "notes_on_the_results": {"notes": ["Within 1.5 eV of the Fermi level the density of states, per eV and atom and averaged over about 0.1 eV, is highest (2.08) at the upper end of that range. Within 1.5 eV of the Fermi level it is lowest (0.65) at −1.45 eV.", "The remaining notes are on the crystal's structure and ground state.", "Learned potentials relaxed some other structures of this formula and put them higher, and DFT didn't calculate them, so one may still be lower."]}, "run_times": {"this_property": ["Our DFT code, r²SCAN single point with density of states (20 atoms, 96 k-points, 704-point k-mesh for the density of states): 1.9 min on 16 vCPUs (AMD EPYC)."]}}